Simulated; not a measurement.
{"formula": "Sb2Se3", "space_group": "Pnma", "property": "a calculation that gave no result", "of": {"calculation": "a search for hops corrected by DFT", "settings": {"ion": "Sb", "by": "vacancy", "directions": 1}}, "method": {"name": "a search for hops corrected by DFT, for the crystal as relaxed in r²SCAN+rVV10", "program": "UPET 0.3.1, and the DFT code"}, "notes": ["The remaining notes are on the crystal's structure and ground state.", "Without spin–orbit coupling, a narrow gap in r²SCAN+rVV10 of a compound of Sb, Te, Hg or Tl can be too wide as well as too narrow."], "structure": {"cell": {"a": 12.011, "b": 3.989, "c": 11.603}, "sites": [["Sb", "4c", 0.0302, 0.25, 0.1709], ["Sb", "4c", 0.3552, 0.25, 0.9615], ["Se", "4c", 0.0531, 0.25, 0.6287], ["Se", "4c", 0.2104, 0.25, 0.306], ["Se", "4c", 0.3721, 0.25, 0.5542]], "relaxed_in": "r²SCAN+rVV10", "starting_structure": "a measured one from the Crystallography Open Database"}, "ground_state": {"method": "r²SCAN+rVV10", "program": "dft", "energy_above_hull_meV_per_atom": 0, "magnetic_order": "none"}, "notes_on_the_results": {"notes": ["No barrier is given for Sb by vacancies, since one candidate hop's saddle wasn't reached or wasn't sought, and the learned potential's rough energy halfway along it leaves open that this hop gives a lower path. The search ran in the learned potential PET-MAD, in a supercell of 60 atoms that repeats every 11.6 Å, with the crystal's lattice held. The vacancy is made by removing Sb³⁺, against a uniform background charge. A real vacancy may take a lower charge than that. As the potential relaxes it in this supercell, without DFT, the vacancy is lowest at Sb1. It is 0.17 eV higher at Sb2. Energies are counted from the vacancy's lowest form, and the potential's values, in the same supercell, are in brackets. Those come from structures that the potential relaxed and DFT didn't. The vacancy's hop calculated in r²SCAN+rVV10 is one from Sb2 to Sb2, of 4.11 Å, with its saddle at 1.23 eV (0.99). The potential's own energies, on structures that it relaxed and DFT didn't, give 0.99 eV in this supercell. Taken as they stand, DFT's give a path along b at 1.23 eV. That figure fails a check, so it may be far off, and doesn't count as a value. In the supercell the potential has 0.99 eV for the saddle that limits its own easiest path, and on the same structures, with no atom moved, a second potential, PET-OMat, has 1.02 eV."]}, "run_times": {"this_calculation": ["The learned potential PET-MAD, relaxations and nudged elastic bands for a vacancy's hops (59 atoms, at least 3 paths, minima and saddles relaxed again with 239 atoms): 15 min on 16 vCPUs (Intel Xeon).", "The learned potential PET-MAD, finite-difference Hessian to precondition DFT's steps, 2 runs (59 atoms): 41 to 42 s each on 4 vCPUs (AMD EPYC).", "r²SCAN+rVV10 single point, 5 runs (59 atoms, 1 k-point, charged cell): 44 to 71 s each on 4 vCPUs (Intel Xeon), summing to 5.0 min.", "Together these used 4.5 vCPU-hours."]}}